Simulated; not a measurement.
{"formula": "SmTiO3Cl", "space_group": "C2/m", "property": "lattice thermal conductivity", "of": {"temperature_K": 600}, "method": {"name": "the phonons' Boltzmann equation with three-phonon, four-phonon and isotope scattering, and wave-like tunnelling between branches, on forces from r²SCAN", "program": "Our DFT code, phono3py 4.13 and FourPhonon 1.3, with our own scripts for the force constants", "known_error": "In our tests near 300 K, some in PBEsol, crystals that were too anharmonic for this method or had imaginary modes came out at 0.3 to 4 times the measured value."}, "notes": ["Wavevectors q are in the reciprocal axes of the conventional cell.", "Our tests of these vibrations against measurement had no crystal with a partly filled 4f shell in the core.", "The remaining notes are on the crystal's structure and ground state.", "Sm is calculated as trivalent, with its 4f electrons held in the core, so their moment and levels are left out. Its PAW file is pslibrary's, regenerated with an added f projector that was set by agreement with VASP.", "Sm's empty 4f level may really lie below the conduction band, and narrow the gap.", "The gap in r²SCAN is usually too narrow, unless a real 4f level lies inside it."], "caution": "Some of these results are doubtful; see the notes after them.", "structure": {"cell": {"a": 9.767, "b": 3.945, "c": 10.098, "beta": 106.68}, "sites": [["Sm", "4i", 0.22, 0, 0.2055], ["Ti", "4i", 0.3794, 0, 0.5659], ["O", "4i", 0.1682, 0, 0.4385], ["O", "4i", 0.3519, 0, 0.7408], ["O", "4i", 0.4235, 0, 0.3793], ["Cl", "4i", 0.1124, 0, 0.9033]], "relaxed_in": "r²SCAN", "starting_structure": "a measured one from the Crystallography Open Database"}, "values": {"conductivity_W_per_m_K": null}, "ground_state": {"method": "r²SCAN", "program": "our DFT code", "energy_above_hull_meV_per_atom": 0, "magnetic_order_without_4f_moments": "none"}, "notes_on_the_results": {"notes": ["The conductivity isn't settled, since at 600 K the calculated widths of its phonons are on average 10.5% of their frequencies, and we trust this perturbation theory only up to 8%. The fitted force constants give no imaginary phonon.", "The solution itself came to 1.65 W/(m K), as a mean over directions. That and the figures below may be far off, and count as no values. In our tests, crystals that were too anharmonic mostly came out at 0.4 to 0.9 times their measured conductivities, but CuI at 4 times. The force constants were fitted to the forces in 118 randomly displaced supercells, with Born charges found by perturbation theory in our DFT code with r²SCAN.", "By direction, the solution came to 1.70 W/(m K) along a, 2.31 along b and 1.05 along c, and its principal values are 0.94, 1.71 and 2.31. The lowest lies 6° from the normal to a and b.", "The heat capacity is 2.50 MJ/(m³ K). In displacements as large as classical thermal motion's, the cubic forces are 21% of the harmonic ones. The strongest bonds set that figure, which says little of a loosely held atom. Over all the modes, most of which carry little heat, the phonons' widths are on average 10.5% of their frequencies. Four-phonon collisions make 17% of the scattering of those that carry the heat.", "Half of the heat is carried by phonons below 60 cm⁻¹, and nine tenths below 367, in a spectrum that reaches 800. Half is carried by free paths of over 5.3 nm, in modes that hold 1.3% of the heat capacity. Half is carried by phonons that are faster than 2.6 km/s, and half by those that live longer than 2.0 ps. These medians follow whichever modes still carry the heat, so more scattering can raise them. Those figures are of the mean over directions. In the worst one, half of the heat is carried by modes that hold 0.20% of the heat capacity, and the carriers' velocities have a median component that way of 1.7 km/s, and their lifetimes a median of 4.1 ps. In the best, those are 1.9%, 2.2 km/s and 1.2 ps.", "By frequency, in steps of 100 cm⁻¹ from zero, the shares of the heat are 68, 15, 4, 4, 3 and 2%, with 4% above 600. By branch, counted from the lowest at each wavevector, the first 6 carry 22, 24, 18, 3, 3 and 2%, and the other 30 together 28%.", "These are the 8 modes with the largest shares of the heat on this mesh of 750 wavevectors, each with its number of equivalent wavevectors, its frequency, speed and lifetime, and their joint share: branch 2 at q = (0, 1/15, 0), ×2, 16 cm⁻¹, 2.8 km/s, 49 ps, 3.3%; branch 3 at q = (1/5, 0, −1/5), ×2, 51 cm⁻¹, 5.9 km/s, 8.1 ps, 3.2%; branch 3 at q = (1/5, 0, 0), ×2, 39 cm⁻¹, 5.3 km/s, 8.0 ps, 2.6%; branch 3 at q = (0, 0, 1/5), ×2, 33 cm⁻¹, 4.6 km/s, 7.5 ps, 1.8%; branch 1 at q = (0, 0, 1/5), ×2, 17 cm⁻¹, 2.3 km/s, 30 ps, 1.7%; branch 1 at q = (1/5, 0, 0), ×2, 19 cm⁻¹, 2.6 km/s, 22 ps, 1.7%; branch 1 at q = (0, 1/15, 0), ×2, 14 cm⁻¹, 2.7 km/s, 25 ps, 1.7%; branch 1 at q = (0, 1/15, 1/5), ×4, 25 cm⁻¹, 3.0 km/s, 10 ps, 1.6%. The modes nearest Γ also stand for the longer waves that the mesh misses, so their shares, and those of the lowest frequencies, depend on the mesh. The four-phonon rates are sampled at random, so the lifetime and share of a mode that is scattered mostly that way can be far off.", "It would be 20% higher without four-phonon scattering, the same with one isotope of each element, and 3% lower by relaxation times, which treat every collision as resisting the flow. Tunnelling between modes gives 36% of it, or 0.59 W/(m K), which is left out of the shares of the heat above. Our own correction for the longest sound waves, which phono3py's mesh samples poorly, gives 8% of the conductivity. In grains of 100 nm, whose walls scatter every phonon, it is 1.51 W/(m K), or 92% as much. That includes 0.59 W/(m K) of tunnelling, which was calculated again with the walls' scattering added to the modes' widths. Of the heat in those grains, tunnelling aside, half is carried below 71 cm⁻¹ and nine tenths below 419, and the lowest three branches carry 59%. With tunnelling, the conductivity within such a grain is 1.54 W/(m K) along a, 2.15 along b and 0.93 along c. Tunnelling isn't calculated again for the mean values without four-phonon scattering and with one isotope of each element, but is held at 0.59 W/(m K).", "By the fitted force constants, the lowest optical mode at Γ is 75 cm⁻¹, moving the atoms mostly along b, with 82% of its kinetic energy on Ti; and the lowest mode of the waves that double the cell, at q = (0, 0, 1/2), is 31 cm⁻¹, moving the atoms mostly along b, with 55% of its kinetic energy on Sm, 22% on Ti and 17% on O. Under 40 cm⁻¹ the fit can be off by tens of cm⁻¹, and can hide a weak instability. A mode can be low because its atoms are heavy, so these shares needn't show which atom is held most loosely.", "At 600 K its phonons are strongly damped. Heat then also shifts their frequencies, which is left out, and can change the value by a third or more. The 4f levels of Sm, which scatter phonons and hold heat in a real crystal, are left out.", "A separate calculation of its harmonic spectrum, by frozen waves, found no imaginary mode at its own wavevectors."]}, "run_times": {"this_property": ["Drawing of randomly displaced supercells: 2 s on 4 vCPUs (AMD EPYC).", "Our DFT code, r²SCAN single point, 74 runs: from 9 s (48 atoms, 2×2×2 k-mesh) to 19 s (60 atoms, 2×2×2 k-mesh) on 16 vCPUs (AMD EPYC), summing to 15 min.", "Our DFT code, r²SCAN single point, 48 runs: from 17 s (36 atoms, 2×2×2 k-mesh) to 43 s (60 atoms, 4 k-points) on 4 vCPUs, summing to 21 min.", "Our DFT code, r²SCAN DFPT permittivity and Born charges with their ground state (12 atoms, 48 k-points, 192-point k-mesh for the field's response in a reduced basis, 320-point k-mesh for the sum of the electric susceptibility): 2.0 min on 16 vCPUs (AMD EPYC).", "phono3py and FourPhonon, phonon Boltzmann transport with three-phonon scattering and randomly sampled four-phonon processes, after a fit of force constants to given forces (12 atoms, 750 three-phonon q-points): 9.1 min on 16 vCPUs (AMD EPYC).", "Together these used 8.4 vCPU-hours."]}}